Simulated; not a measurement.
{"formula": "Cs2Ce2USe6", "space_group": "C2/m", "property": "band gap", "method": {"name": "HSE06, without phonons or spin–orbit coupling", "program": "dft", "known_error": "We have no test on such magnets, and in our tests on four magnetic dioxides of actinides HSE06 missed the measured gap by 0.3 eV on average."}, "notes": ["Whether the gap is direct is judged in the zone of the magnetic cell, which is twice as large as the crystal's primitive cell and folds its bands.", "Spin–orbit coupling, which is left out, splits a partly filled f shell, and may change this gap markedly.", "The remaining notes are on the crystal's structure and ground state.", "r²SCAN leaves the 4f electron of trivalent Ce at the Fermi level, which can make an insulator a metal. A partly filled 4f shell has several states in r²SCAN, and a calculation can end in one that is up to 0.1 eV per atom above the lowest.", "A partly filled 5f shell has several states in r²SCAN, and a calculation can end in one that is up to 0.1 eV per atom above the lowest, with another gap and another ranking of the magnetic orders.", "The ground state's moments on uranium are the spins alone, without the orbital moments that spin–orbit coupling brings. The real moments on uranium, and their order, may be quite different, or they may vanish.", "r²SCAN puts the filled 5f levels of uranium too high and the empty ones too low, so the real gap may be much wider than r²SCAN's.", "r²SCAN+rVV10 can choose the wrong magnetic order, or give one to a crystal that really has none."], "caution": "The crystal's structure or ground state is in some doubt; see the notes after the results.", "structure": {"cell": {"a": 7.481, "b": 12.929, "c": 8.8, "beta": 106.9}, "sites": [["Cs", "4g", 0, 0.1703, 0], ["Ce", "4h", 0, 0.3336, 0.5], ["U", "2c", 0, 0, 0.5], ["Se", "4i", 0.2554, 0, 0.3146], ["Se", "8j", 0.2234, 0.1608, 0.6857]], "relaxed_in": "r²SCAN+rVV10", "starting_structure": "a calculated one from the Alexandria database"}, "values": {"band_gap_eV": 2.63, "gap_type": "indirect", "least_direct_gap_eV": 2.66, "band_gap_with_spin_orbit_eV": null}, "ground_state": {"method": "r²SCAN+rVV10", "program": "dft", "energy_above_hull_meV_per_atom": 17, "band_gap_eV": 0.33, "band_gap_with_spin_orbit_eV": 0.34, "magnetic_order": "antiferromagnetic"}, "notes_on_the_results": {"notes": ["HSE06 with spin–orbit coupling isn't set up here for magnets. The change that the coupling makes in r²SCAN+rVV10 would leave a gap of 2.64 eV, but what it does to this partly filled shell there needn't hold in HSE06.", "The remaining notes are on the crystal's structure and ground state.", "In its magnetic order, a distortion strains the crystal by up to 0.3%, which is averaged out in the structure that is given.", "The ground state's band edges weren't searched for again with spin–orbit coupling, so its gap with that may be too wide."]}, "run_times": {"this_property": ["HSE06 single point with band energies, with its SCF unconverged, 2 runs (22 atoms, 12 k-points, bands at 6 k-points, spin-polarised): 4.5 to 6.6 min each on 32 vCPUs (Intel Xeon).", "PBEsol+U single point, 2 runs (22 atoms, 4 k-points, spin-polarised): 68 s to 11 min each on 4 vCPUs (Intel Xeon).", "PBEsol+U search for the lowest filling of the orbitals (22 atoms, 4 k-points, spin-polarised, light settings): 12 min on 4 vCPUs (Intel Xeon).", "HSE06 single point with band energies (22 atoms, 12 k-points, bands at 6 k-points, spin-polarised): 2.3 h on 32 vCPUs (Intel Xeon).", "Together these used 81 vCPU-hours."]}}